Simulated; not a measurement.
{"title": "Selective deposition: binding and first reactions of PH₂(tBu) [(tert-butyl)phosphine] on Si₀.₅Ge₀.₅(100)-(2×1), with one Cl on each dimer atom", "notation": "A star marks what is bound to the surface. tBu is tert-butyl.", "series": [{"series": "Selective deposition: PH₂(tBu) [(tert-butyl)phosphine] on each surface", "what_changes": "the surface"}, {"series": "Selective deposition: each precursor on Si₀.₅Ge₀.₅(100)-(2×1), with one Cl on each dimer atom", "what_changes": "the precursor"}], "method": {"slab": "The slab was cut from the bulk crystal, with 7 atomic layers and an H-capped back. The lowest 2 layers and their H are held. For this record DFT relaxed all but the 32 held atoms of the slab's 80 (Ge₂₈Si₂₈H₁₆Cl₈), in a periodic cell of 11.07 by 11.07 Å at 90° (1.22 nm²) that is 30 Å high.", "dft": "Plane-wave PAW DFT, with a cutoff of 510 eV (around which the plane waves fade out), a 2×2 mesh of k-points shifted from Γ by 0.5 and 0.5 of a step, Gaussian smearing of 0.01 eV and a dipole correction. Each gas is one molecule in a box, at the same cutoff. Structures were converged on r²SCAN+rVV10's own forces, to 0.03 eV/Å unless a doubt says otherwise, by our optimiser, in which a learned potential only chooses the next point. Each energy is then a single point with a search for lower electronic states, magnetic ones included. The values in HSE06-D3(BJ), optB88-vdW, rev-vdW-DF2 and ωB97M-V are such single points on r²SCAN+rVV10's structures, and not those methods' own minima or saddles. ωB97M-V was run only where r²SCAN+rVV10 gives the slab a gap of over 1.2 eV in all the states concerned.", "search_for_poses": "Poses of the whole molecule were proposed by the learned potential PET-MAD-S 1.6.0 and another learned potential, from 240 starts and by brief heating. DFT relaxed 7 of the lowest. The bound state is the lowest that stayed whole, of those and of the reactions' own starts, and a lower one may exist.", "search_for_reactions": "The sorts of reaction were chosen by rule, from the molecule's groups and the face's sites. Each was searched with the potential PET-MAD (PET-MAD-S 1.6, learned from r²SCAN without spin), with D3(BJ) added, from many docked starts at a few sites of each kind and from the lowest poses, by climbing from half-made bonds and by driving them. A second search with a learned potential proposed further paths. DFT followed the likeliest paths of the likeliest sorts, going by their tops and by how firmly their products are held. A product is its own path's, and a lower one may lie at another site. A saddle has a negative curvature in DFT, and was followed down on both sides. No barrier was searched for between the gas, the bound state and a path's own start. A lower path, or another reaction altogether, may exist.", "warnings": "The optimiser's points go through the program's interface for dynamics, which can warn of a trajectory's energy whenever the search jumps to an unrelated structure. A real change of electronic state at a given structure shows against its single point, and is then listed as a doubt.", "states": "All of these are r²SCAN+rVV10's, unless a key names another method. An atom's number is its place in the cell, and a bonded neighbour is any atom within about 1.3 times the sum of the covalent radii, which at a saddle can be a mere contact. Energies count from the surface before the step, with any arriving gas far away. An imaginary wavenumber is from DFT's curvature along a direction that the optimiser's model gave, so its size is a lower limit. Bader's charges are left out where their basins were doubtful, and on a slab with covalent bonds between like atoms, where their signs can mislead. Löwdin's are on another scale, and are too positive by the electrons that their orbitals miss, as their mean shows. A slab's gap and edges are those of the whole thin slab at its k-points, surface states and underside included, so they aren't the material's own. Those points omit Γ, so they can overstate even the slab's gap, and serve only to compare states. Where a molecule has no bound empty level, its LUMO is a state of its box. The dipole is the whole cell's, and is positive where its positive end is on top. Lists of vibrations hold the other atoms still, and so can give a smaller imaginary one. Positions are those of the molecule and the atoms that hold it, with the vacuum along +z."}, "known_errors": ["This method's transition states missed our check against measurements: r²SCAN+rVV10 put 18 of 19, mostly of small molecules on silicon and metals, lower against the gas than experiments do, and was off by 0.38 eV on average (76% of their mean size, or 3.7 decades in a rate at 250 °C), and rev-vdW-DF2 by 0.30 eV (59%). A second check judged r²SCAN+rVV10's mean errors by pass marks that we fixed beforehand. Its measurements are mostly of small molecules, and its desorptions mostly of weakly bound ones, near 200 K. The 55 free-energy barriers to desorption from metals were 22% off, mostly too high, which passes, but is no better than guessing one value for all (rev-vdW-DF2 was 30% off, mostly too low, and misses). Without Au and Ag r²SCAN+rVV10's error is 32%, which would miss. The 31 on bare oxides and graphite were 18% off, which passes (rev-vdW-DF2 was 29% off, and misses). The 20 prefactors of desorption were 1.5 decades off, mostly too high, which only just passes, but is no better than guessing one value for all. The 16 free-energy barriers to a first reaction on metals were 26% off, mostly too low, which misses (rev-vdW-DF2 was 26% off, mostly too low, and misses). The 14 free-energy barriers to a layer's decomposition on metals were 51% off, mostly too high, which misses, and is no better than guessing one value for all (rev-vdW-DF2 was 50% off, and misses). The worst was four times too high, in a perfect layer that left its fragments no free site, and 3 more layers gave no value. The 10 chances that a precursor reacts at a collision were 4.2 decades off, too high in 8, which misses, and is no better than guessing one value for all (rev-vdW-DF2 was 4.0 decades off, too high in 8, and misses). About half of those references are our estimates from the dose that saturates a face, whereas the calculation is for its best site. The 12 chances that H₂ or CH₄ reacts at a collision with a metal were 1.6 decades off, too high in 12, which passes (rev-vdW-DF2 was 1.0 decades off, too high in 10, and passes). The 43 full layers' densities were 27% off, which misses. On metals the outcome was right for 42 of 43 molecules that react on heating, and 18 of 27 that leave whole, which misses. Another 5 of its slowest cases hadn't ended. No rate was checked for a precursor of Mo, Ru or Hf, on a native oxide, or for any precursor on a layer.", "In r²SCAN+rVV10, 39 bound states moved by 0.02 eV on average (1% of the binding), and by 0.2 eV at most. The tops of 34 fastest reactions moved by 0.11 eV (11% of the barrier): four were lower by 0.1 to 0.5 eV, and three were higher, the worst by 0.8 and 1.2 eV. Once a slower reaction's top fell by 0.5 eV, which made it the fastest. Both searches share their potentials and their rules for sites, so they can miss the same path.", "Outside the rates, energies are electronic ones, extrapolated to no smearing, with no zero-point, thermal or entropy terms and no spin–orbit coupling. They hold for this slab and coverage, and the slab's size wasn't varied for this case.", "The face is one ideal slab, without steps, defects or impurities other than any that its description names, and it carries one such molecule in each cell.", "These are calculated steps on ideal slabs, and no forecast of whether or where a film grows, even where the methods agree. A rule that we built on such steps called 22 of 50 published cases of selective deposition rightly (44%), where always saying “no selectivity” gets 25."], "doubts": ["The alloy is one random arrangement, with each layer half Ge and every dimer Si–Ge, whereas Ge gathers at a real face.", "Some of these results are doubtful; see the notes after them."], "binding": {"value": {"quantity": "adsorption energy, which is negative where it binds. With its sign turned it's the barrier to desorption, if none lies in the way of adsorption", "eV": {"r²SCAN+rVV10": -0.35, "HSE06-D3(BJ)": -0.47, "optB88-vdW": -0.44, "rev-vdW-DF2": -0.31, "ωB97M-V": -0.33}, "agreement": "The slab's 5 methods with dispersion agree on the sign, and span 0.16 eV, or 46% of r²SCAN+rVV10's value."}, "relaxed_poses_above_the_lowest_in_r²SCAN+rVV10_eV": "0.00 (it reacted), 0.02 (it reacted), 0.15, 0.20, 0.20, 0.22, 0.22. These are the relaxations' own energies, before any search for a lower magnetic state.", "held_by": "1 bond between its P and the face's Si", "shortest_distances_Å": {"its P to the face's Si": 2.34}, "states": {"the surface alone": {"bonded_neighbours_Å": {"Si49": "Cl73 2.05, Si42 2.36, Ge41 2.39, Ge52 2.47", "Cl73": "Si49 2.05"}, "loewdin_charges_e": {"Si49": 0.42, "Cl73": -0.17, "mean of all atoms": 0.04}, "gap_eV": {"r²SCAN+rVV10": 1.48, "HSE06-D3(BJ)": 1.89}, "band_edges_from_the_vacuum_eV": {"r²SCAN+rVV10": {"highest_filled": -6.31, "lowest_empty": -4.83}, "HSE06-D3(BJ)": {"highest_filled": -6.61, "lowest_empty": -4.71}}, "dipole_e_Å": -0.9}, "the free molecule": {"bonded_neighbours_Å": {"P81": "H83 1.42, H82 1.42, C85 1.88"}, "loewdin_charges_e": {"P81": 0.2, "mean of all atoms": 0.03}, "homo_lumo_gap_eV": {"r²SCAN+rVV10": 5.8, "HSE06-D3(BJ)": 6.07}}, "the bound molecule": {"bonded_neighbours_Å": {"Si49": "Cl73 2.24, P81 2.34, Si42 2.37, Ge41 2.41, Ge52 2.66", "Cl73": "Si49 2.24", "P81": "H83 1.41, H82 1.41, C85 1.87, Si49 2.34"}, "loewdin_charges_e": {"Si49": 0.33, "Cl73": -0.34, "P81": 0.58, "mean of all atoms": 0.04}, "gap_eV": {"r²SCAN+rVV10": 1.48, "HSE06-D3(BJ)": 1.89}, "dipole_e_Å": -0.08}}, "vibrations": {"method": "r²SCAN+rVV10, harmonic, with imaginary wavenumbers written as negative", "moving_atoms": "C4H11PSi", "zero_point_energy_less_the_reactants_eV": 0.07, "wavenumbers_per_cm": [3137, 3131, 3104, 3101, 3096, 3085, 3026, 3022, 3010, 2472, 2451, 1507, 1493, 1490, 1474, 1472, 1463, 1422, 1392, 1388, 1234, 1219, 1191, 1049, 1036, 1010, 968, 954, 942, 874, 844, 807, 580, 453, 438, 397, 382, 352, 335, 315, 292, 278, 253, 247, 220, 158, 120, 113, 85, 59, 31]}, "positions_Å": "Ge41 4.25 4.07 13.95; Si42 7.00 6.81 13.84; Si49 5.87 5.28 15.25; Ge52 7.71 3.37 15.13; Cl73 4.40 6.90 15.74; P81 6.06 4.99 17.57; H82 5.87 3.61 17.79; H83 7.42 5.13 17.89; C84 5.52 7.28 19.07; C85 5.18 5.80 19.00; C86 3.67 5.58 18.91; C87 5.74 5.07 20.24; H88 5.01 7.71 19.94; H89 6.59 7.44 19.20; H90 5.19 7.82 18.18; H91 3.21 6.05 19.78; H92 3.42 4.52 18.92; H93 3.24 6.03 18.02; H94 5.50 4.01 20.23; H95 6.82 5.20 20.34; H96 5.27 5.51 21.12"}, "reactions": [{"sort": "condensation of its P–H with the face's Cl", "equation": "Cl* + PH₂(tBu) → PH(tBu)* + HCl", "reacting_bonds": {"where_the_path's_search_began": "in place of a Cl atom bonded to one Ge", "bonds_to_form": ["H83–Cl80", "P81–Ge56"], "bonds_to_break": ["H83–P81"], "bonds_free_to_break_or_stay": ["Cl80–Ge56"]}, "outcome": "One saddle was found on the path.", "values": [{"quantity": "barrier, from the bound molecule to the highest saddle", "eV": {"r²SCAN+rVV10": 0.76, "HSE06-D3(BJ)": 0.75, "optB88-vdW": 0.75, "rev-vdW-DF2": 0.74, "ωB97M-V": 0.62}, "agreement": "The slab's 5 methods with dispersion span 0.14 eV, or 18% of r²SCAN+rVV10's value."}, {"quantity": "energy of the highest saddle, from the reactants apart", "eV": {"r²SCAN+rVV10": 0.41, "HSE06-D3(BJ)": 0.28, "optB88-vdW": 0.31, "rev-vdW-DF2": 0.42, "ωB97M-V": 0.29}, "agreement": "The slab's 5 methods with dispersion agree on the sign, and span 0.14 eV, or 34% of r²SCAN+rVV10's value."}, {"quantity": "largest rise to a saddle on the path itself", "definition": "The energy of the saddle less that of the path's start.", "eV": {"r²SCAN+rVV10": 0.82, "HSE06-D3(BJ)": 0.82, "optB88-vdW": 0.79, "rev-vdW-DF2": 0.79, "ωB97M-V": 0.73}, "agreement": "The slab's 5 methods with dispersion span 0.09 eV, or 11% of r²SCAN+rVV10's value."}, {"quantity": "energy of the path's last minimum, from the reactants apart. It lies near or above the products apart, and no barrier between the two is known", "eV": {"r²SCAN+rVV10": 0.38, "HSE06-D3(BJ)": 0.24, "optB88-vdW": 0.27, "rev-vdW-DF2": 0.39, "ωB97M-V": 0.27}, "agreement": "The slab's 5 methods with dispersion agree on the sign, and span 0.15 eV, or 39% of r²SCAN+rVV10's value."}, {"quantity": "reaction energy with the by-product in the gas, from the reactants apart", "eV": {"r²SCAN+rVV10": 0.13, "HSE06-D3(BJ)": -0.01, "optB88-vdW": 0.01, "rev-vdW-DF2": 0.09, "ωB97M-V": 0.06}, "agreement": "The slab's 5 methods with dispersion lie on both sides of zero, and span 0.14 eV, or 108% of r²SCAN+rVV10's value."}], "states": [{"state": "the path's start", "is": "a minimum", "energy_eV": -0.41, "lengths_Å": {"H83–Cl80": 3.21, "P81–Ge56": 2.37, "H83–P81": 1.41, "Cl80–Ge56": 3.18}, "bonded_neighbours_Å": {"Ge56": "P81 2.37, Si48 2.39, Si51 2.43, Ge41 2.47", "Cl80": "Si48 2.40", "P81": "H83 1.41, H82 1.41, C85 1.87, Ge56 2.37", "H83": "P81 1.41"}, "loewdin_charges_e": {"Ge56": 0.03, "Cl80": -0.41, "P81": 0.61, "H83": 0.07, "mean of all atoms": 0.04}, "gap_eV": {"r²SCAN+rVV10": 1.47, "HSE06-D3(BJ)": 1.88}, "dipole_e_Å": -0.01, "other_bonds_since_the_reactants": "Si48–Cl80 formed"}, {"state": "the saddle", "is": "a saddle", "energy_eV": 0.41, "lengths_Å": {"H83–Cl80": 1.3, "P81–Ge56": 2.33, "H83–P81": 2.57, "Cl80–Ge56": 3.69}, "angles_deg": {"P81–H83–Cl80": 113, "Ge56–Cl80–H83": 72, "H83–P81–Ge56": 91, "Cl80–Ge56–P81": 62}, "imaginary_wavenumber_per_cm": 266, "bonded_neighbours_Å": {"Ge56": "P81 2.33, Si48 2.43, Si51 2.46, Ge41 2.48", "Cl80": "H83 1.30", "P81": "H82 1.42, C85 1.90, Ge56 2.33", "H83": "Cl80 1.30"}, "loewdin_charges_e": {"Ge56": 0.03, "Cl80": -0.15, "P81": 0.18, "H83": 0.23, "mean of all atoms": 0.04}, "gap_eV": {"r²SCAN+rVV10": 1.51, "HSE06-D3(BJ)": 1.92}, "dipole_e_Å": -0.45}, {"state": "the path's end", "is": "a minimum", "energy_eV": 0.38, "lengths_Å": {"H83–Cl80": 1.31, "P81–Ge56": 2.33, "H83–P81": 3.18, "Cl80–Ge56": 3.65}, "bonded_neighbours_Å": {"Ge56": "P81 2.33, Si48 2.43, Si51 2.46, Ge41 2.48", "Cl80": "H83 1.31", "P81": "H82 1.42, C85 1.90, Ge56 2.33", "H83": "Cl80 1.31"}, "loewdin_charges_e": {"Ge56": 0.04, "Cl80": -0.17, "P81": 0.19, "H83": 0.23, "mean of all atoms": 0.04}, "gap_eV": {"r²SCAN+rVV10": 1.51, "HSE06-D3(BJ)": 1.92}, "dipole_e_Å": -0.47}, {"state": "the surface after the step", "is": "a minimum", "lengths_Å": {"P81–Ge56": 2.35}, "bonded_neighbours_Å": {"Ge56": "P81 2.35, Si48 2.43, Si51 2.49, Ge41 2.47", "P81": "H82 1.42, C85 1.89, Ge56 2.35"}, "loewdin_charges_e": {"Ge56": 0.01, "P81": 0.2, "mean of all atoms": 0.04}, "gap_eV": {"r²SCAN+rVV10": 1.46, "HSE06-D3(BJ)": 1.88}, "band_edges_from_the_vacuum_eV": {"r²SCAN+rVV10": {"highest_filled": -5.67, "lowest_empty": -4.21}, "HSE06-D3(BJ)": {"highest_filled": -5.96, "lowest_empty": -4.09}}, "dipole_e_Å": -0.46}, {"state": "the leaving gas", "is": "a molecule of HCl", "lengths_Å": {"H83–Cl80": 1.28}, "bonded_neighbours_Å": {"Cl80": "H83 1.28", "H83": "Cl80 1.28"}, "loewdin_charges_e": {"Cl80": -0.19, "H83": 0.28, "mean of all atoms": 0.05}, "homo_lumo_gap_eV": {"r²SCAN+rVV10": 7.77, "HSE06-D3(BJ)": 8.29}}], "vibrations_at_its_top": {"method": "r²SCAN+rVV10, harmonic, with imaginary wavenumbers written as negative", "moving_atoms": "C4H11ClP", "zero_point_energy_less_the_reactants_eV": 0.0, "wavenumbers_per_cm": [3144, 3115, 3099, 3093, 3080, 3074, 3014, 3008, 3004, 2699, 2407, 1505, 1495, 1494, 1475, 1473, 1468, 1417, 1386, 1383, 1235, 1218, 1183, 1043, 1034, 960, 951, 940, 898, 818, 644, 564, 433, 407, 387, 376, 329, 310, 296, 274, 224, 201, 160, 139, 105, 91, 78, 70, 49, 48, -269]}, "positions_Å": {"the saddle": "Ge41 4.18 4.04 13.95; Si48 1.46 1.30 13.98; Si51 5.06 0.41 15.09; Ge56 3.32 2.14 15.31; Cl80 -0.03 2.64 16.77; P81 3.15 3.32 17.31; H82 4.54 3.57 17.25; H83 0.64 3.74 16.90; C84 2.20 2.95 19.85; C85 3.15 2.24 18.88; C86 2.66 0.83 18.62; C87 4.57 2.24 19.46; H88 2.20 2.41 20.81; H89 2.51 3.98 20.05; H90 1.18 2.96 19.48; H91 2.65 0.27 19.57; H92 3.32 0.28 17.94; H93 1.65 0.82 18.22; H94 5.27 1.74 18.79; H95 4.93 3.25 19.65; H96 4.56 1.70 20.41", "the surface after the step": "Ge41 4.19 4.04 13.96; Si48 1.49 1.31 13.85; Si51 5.01 0.43 15.12; Ge56 3.25 2.18 15.29; P81 2.22 3.00 17.23; H82 2.90 4.25 17.15; C84 2.52 3.10 19.91; C85 3.14 2.34 18.73; C86 2.86 0.84 18.87; C87 4.64 2.61 18.69; H88 2.98 2.75 20.84; H89 2.68 4.17 19.83; H90 1.44 2.91 19.99; H91 3.38 0.45 19.75; H92 3.21 0.27 18.01; H93 1.79 0.65 18.99; H94 5.12 2.16 17.83; H95 4.85 3.68 18.68; H96 5.11 2.18 19.58"}}, {"sort": "scission of its P–H bond", "equation": "PH₂(tBu) → PH(tBu)* + H*", "reacting_bonds": {"where_the_path's_search_began": "with the molecule's P brought to a Si atom bonded to one Cl, two Ge and one Si, and its H to a Ge atom bonded to one Cl, two Ge and one Si, across the bond between those", "bonds_to_form": ["P81–Si49", "H83–Ge52"], "bonds_to_break": ["P81–H83"], "bonds_free_to_break_or_stay": ["Si49–Ge52"]}, "outcome": "One saddle was found on the path.", "values": [{"quantity": "barrier, from the bound molecule to the highest saddle", "eV": {"r²SCAN+rVV10": 1.08, "HSE06-D3(BJ)": 1.15, "optB88-vdW": 1.07, "rev-vdW-DF2": 1.05, "ωB97M-V": 1.33}, "agreement": "The slab's 5 methods with dispersion span 0.28 eV, or 26% of r²SCAN+rVV10's value."}, {"quantity": "energy of the highest saddle, from the reactants apart", "eV": {"r²SCAN+rVV10": 0.73, "HSE06-D3(BJ)": 0.67, "optB88-vdW": 0.63, "rev-vdW-DF2": 0.74, "ωB97M-V": 1.0}, "agreement": "The slab's 5 methods with dispersion agree on the sign, and span 0.37 eV, or 51% of r²SCAN+rVV10's value."}, {"quantity": "reaction energy with all the products on the surface, from the reactants apart", "eV": {"r²SCAN+rVV10": 0.24, "HSE06-D3(BJ)": 0.11, "optB88-vdW": 0.15, "rev-vdW-DF2": 0.28, "ωB97M-V": 0.14}, "agreement": "The slab's 5 methods with dispersion agree on the sign, and span 0.17 eV, or 71% of r²SCAN+rVV10's value."}], "states": [{"state": "the saddle", "is": "a saddle", "energy_eV": 0.73, "lengths_Å": {"P81–Si49": 2.28, "H83–Ge52": 1.79, "P81–H83": 1.61, "Si49–Ge52": 3.32}, "angles_deg": {"H83–P81–Si49": 79, "Ge52–Si49–P81": 65, "P81–H83–Ge52": 136, "Si49–Ge52–H83": 49}, "imaginary_wavenumber_per_cm": 455, "bonded_neighbours_Å": {"Si49": "Cl73 2.08, P81 2.28, Si42 2.38, Ge41 2.40", "Ge52": "H83 1.79, Cl76 2.19, Ge45 2.43, Ge44 2.45", "P81": "H82 1.41, H83 1.61, C85 1.91, Si49 2.28", "H83": "P81 1.61, Ge52 1.79"}, "loewdin_charges_e": {"Si49": 0.42, "Ge52": 0.22, "P81": 0.36, "H83": 0.03, "mean of all atoms": 0.04}, "gap_eV": {"r²SCAN+rVV10": 1.51, "HSE06-D3(BJ)": 1.89}, "dipole_e_Å": -0.32}, {"state": "the path's end", "is": "a minimum", "energy_eV": 0.24, "lengths_Å": {"P81–Si49": 2.28, "H83–Ge52": 1.57, "P81–H83": 2.47, "Si49–Ge52": 3.59}, "bonded_neighbours_Å": {"Si49": "Cl73 2.09, P81 2.28, Si42 2.38, Ge41 2.43", "Ge52": "H83 1.57, Cl76 2.15, Ge44 2.41, Ge45 2.42", "P81": "H82 1.42, C85 1.89, Si49 2.28", "H83": "Ge52 1.57"}, "loewdin_charges_e": {"Si49": 0.43, "Ge52": 0.42, "P81": 0.17, "H83": -0.1, "mean of all atoms": 0.04}, "gap_eV": {"r²SCAN+rVV10": 1.53, "HSE06-D3(BJ)": 1.94}, "dipole_e_Å": -0.52}]}, {"sort": "a swap of its H for the face's Cl", "equation": "Cl* + PH₂(tBu) → H* + PH(tBu)Cl", "reacting_bonds": {"where_the_path's_search_began": "in place of a Cl atom bonded to one Ge", "bonds_to_form": ["P81–Cl74", "H83–Ge50"], "bonds_to_break": ["P81–H83"], "bonds_free_to_break_or_stay": ["Cl74–Ge50"]}, "outcome": "One saddle was found on the path. Another proposed path has a saddle 0.27 eV lower in r²SCAN+rVV10, but was passed over, as its product was poorer or its other stages higher or not found.", "values": [{"quantity": "barrier, from the bound molecule to the highest saddle", "eV": {"r²SCAN+rVV10": 2.18, "HSE06-D3(BJ)": 2.32, "optB88-vdW": 1.95, "rev-vdW-DF2": 1.96}, "agreement": "The slab's 4 methods with dispersion span 0.37 eV, or 17% of r²SCAN+rVV10's value."}, {"quantity": "energy of the highest saddle, from the reactants apart", "eV": {"r²SCAN+rVV10": 1.84, "HSE06-D3(BJ)": 1.85, "optB88-vdW": 1.52, "rev-vdW-DF2": 1.64}, "agreement": "The slab's 4 methods with dispersion agree on the sign, and span 0.33 eV, or 18% of r²SCAN+rVV10's value."}, {"quantity": "reaction energy with all the products on the surface, from the reactants apart", "eV": {"r²SCAN+rVV10": 0.01, "HSE06-D3(BJ)": -0.04, "optB88-vdW": -0.13, "rev-vdW-DF2": 0.0}, "agreement": "The slab's 4 methods with dispersion lie on both sides of zero, and span 0.14 eV."}, {"quantity": "reaction energy with the by-product in the gas, from the reactants apart", "eV": {"r²SCAN+rVV10": 0.43, "HSE06-D3(BJ)": 0.47, "optB88-vdW": 0.44, "rev-vdW-DF2": 0.4}, "agreement": "The slab's 4 methods with dispersion agree on the sign, and span 0.07 eV, or 16% of r²SCAN+rVV10's value."}, {"quantity": "desorption energy of the by-product, which includes the surface's relaxation afterwards, with no barrier searched for", "eV": {"r²SCAN+rVV10": 0.42, "HSE06-D3(BJ)": 0.51, "optB88-vdW": 0.57, "rev-vdW-DF2": 0.4}, "agreement": "The slab's 4 methods with dispersion agree on the sign, and span 0.17 eV, or 40% of r²SCAN+rVV10's value."}], "states": [{"state": "the saddle", "is": "a saddle", "energy_eV": 1.84, "lengths_Å": {"P81–Cl74": 2.85, "H83–Ge50": 1.67, "P81–H83": 1.77, "Cl74–Ge50": 3.01}, "angles_deg": {"H83–P81–Cl74": 62, "Ge50–Cl74–P81": 70, "P81–H83–Ge50": 157, "Cl74–Ge50–H83": 58}, "imaginary_wavenumber_per_cm": 374, "bonded_neighbours_Å": {"Ge50": "H83 1.67, Si47 2.40, Si42 2.40, Si53 2.44", "Cl74": "Si51 2.54", "P81": "H82 1.42, H83 1.77, C85 1.84", "H83": "Ge50 1.67, P81 1.77"}, "loewdin_charges_e": {"Ge50": 0.12, "Cl74": -0.4, "P81": 0.53, "H83": -0.03, "mean of all atoms": 0.04}, "gap_eV": {"r²SCAN+rVV10": 0.75, "HSE06-D3(BJ)": 1.21}, "dipole_e_Å": -0.12, "other_bonds_since_the_reactants": "Si51–Cl74 formed"}, {"state": "the path's end", "is": "a minimum", "energy_eV": 0.01, "lengths_Å": {"P81–Cl74": 2.07, "H83–Ge50": 1.54, "P81–H83": 2.75, "Cl74–Ge50": 5.71}, "bonded_neighbours_Å": {"Ge50": "H83 1.54, Si47 2.40, Si42 2.41, Si53 2.45", "Cl74": "P81 2.07", "P81": "H82 1.42, C85 1.86, Cl74 2.07", "H83": "Ge50 1.54"}, "loewdin_charges_e": {"Ge50": 0.01, "Cl74": -0.22, "P81": 0.47, "H83": 0.01, "mean of all atoms": 0.04}, "gap_eV": {"r²SCAN+rVV10": 1.49, "HSE06-D3(BJ)": 1.9}, "dipole_e_Å": -0.6}, {"state": "the surface after the step", "is": "a minimum", "lengths_Å": {"H83–Ge50": 1.53}, "bonded_neighbours_Å": {"Ge50": "H83 1.53, Si47 2.40, Si42 2.40, Si53 2.45", "H83": "Ge50 1.53"}, "loewdin_charges_e": {"Ge50": 0.03, "H83": 0.02, "mean of all atoms": 0.04}, "gap_eV": {"r²SCAN+rVV10": 1.49, "HSE06-D3(BJ)": 1.9}, "band_edges_from_the_vacuum_eV": {"r²SCAN+rVV10": {"highest_filled": -6.17, "lowest_empty": -4.69}, "HSE06-D3(BJ)": {"highest_filled": -6.46, "lowest_empty": -4.56}}, "dipole_e_Å": -0.8}]}], "other_sorts_that_were_searched": [{"sort": "a reaction in which the face's Ge–Cl bond parts", "equation": "PH₂(tBu) → PC₄H₁₁*, with new covalent bonds", "outcome": "DFT followed it, but its top, its product or its rate was unsound, so its values are left out. As calculated it wasn't clearly faster than those that are given, though it might be."}, {"sort": "a swap of its tBu for the face's Cl", "equation": "Cl* + PH₂(tBu) → tBu* + PH₂Cl", "outcome": "The potential ranked it behind those above, so DFT didn't follow it."}, {"sort": "scission of its P–tBu bond", "equation": "PH₂(tBu) → PH₂* + tBu*", "outcome": "The potential ranked it behind those above, so DFT didn't follow it."}], "rates": {"about": "Rates are by transition-state theory, from each named method's energies on r²SCAN+rVV10's structures, with a value for each temperature. The spread is the range of the methods' logarithms. rev-vdW-DF2 and optB88-vdW are close kin, so their agreement shows little. Gases are ideal, with their translation, rigid rotation, symmetry number and spin. Calculated vibrations are r²SCAN+rVV10's harmonic ones, of the whole molecule and of the surface's light atoms that it engages. A small imaginary one counts as real, and any under 50 cm⁻¹ is raised to that. Estimated vibrations come from a rule of ours, which turns a gas's rigid motions into soft vibrations and is fitted to calculated ones, so their prefactors are only typical ones. On 919 calculated states, most of them outside that fit, it misses the free energy's thermal part by 12% on average (about 13-fold in a rate at 280 °C), and by far more with bulky ligands, so it's shifted to match a like calculated state where there is one. Every site is taken to cover 0.2 nm², to match the calculated one, to ignore its neighbours and to trap each molecule that strikes it while it's empty. Desorption follows from that by detailed balance. “At once” marks a constant over kT/h, about 10¹³ s⁻¹, where this theory fails and no spread is given. A reaction's rate is how fast an unreacted site is converted for good, if that were its only reaction. A product can fall back until its by-product leaves, or until a further step uses it up, which is assumed to take a second. Only the time that a site spends unreacted is counted, so a rate can exceed that step's. The rate includes the wait for a molecule, so it can't exceed the collisions, and methods that all reach that limit may still differ on the barrier. Tunnelling, other conformers and a weakly bound molecule's free gliding are left out, so the spread isn't the whole error. These are single steps on an ideal face, and not rates of growth.", "celsius": [150, 250, 350, 450], "gas_pressure_Pa": 10, "log10_collisions_with_a_site_per_second": [4.4, 4.4, 4.3, 4.3], "the_whole_molecule": {"vibrations": "calculated", "entropy_of_adsorption_J_per_mol_K_at_250_C_and_1_bar": -180, "desorption": {"log10_rate_constant_per_second": {"r²SCAN+rVV10": ["at once", "at once", "at once", "at once"], "rev-vdW-DF2": ["at once", "at once", "at once", "at once"], "optB88-vdW": ["at once", "at once", "at once", "at once"], "HSE06-D3(BJ)": ["at once", "at once", "at once", "at once"], "ωB97M-V": ["at once", "at once", "at once", "at once"]}}, "log10_share_of_sites_taken_if_it_did_not_react": {"r²SCAN+rVV10": [-10.6, -11.2, -11.5, -11.7], "rev-vdW-DF2": [-11.0, -11.5, -11.8, -12.0], "optB88-vdW": [-9.5, -10.3, -10.8, -11.1], "HSE06-D3(BJ)": [-9.1, -9.9, -10.5, -10.9], "ωB97M-V": [-10.8, -11.3, -11.6, -11.9], "spread": [1.9, 1.6, 1.3, 1.1]}}, "reactions": [{"equation": "Cl* + PH₂(tBu) → PH(tBu)* + HCl", "vibrations": "calculated", "over_its_transition_state_from_the_bound_molecule": {"log10_prefactor_per_second_at_250_C": 13.4, "arrhenius_activation_energy_eV_at_250_C": {"r²SCAN+rVV10": 0.73, "rev-vdW-DF2": 0.71, "optB88-vdW": 0.72, "HSE06-D3(BJ)": 0.72, "ωB97M-V": 0.59}, "log10_rate_constant_per_second": {"r²SCAN+rVV10": [4.7, 6.4, 7.5, 8.3], "rev-vdW-DF2": [5.0, 6.6, 7.7, 8.5], "optB88-vdW": [4.9, 6.5, 7.6, 8.4], "HSE06-D3(BJ)": [4.8, 6.5, 7.6, 8.4], "ωB97M-V": [6.4, 7.7, 8.6, 9.3], "spread": [1.7, 1.3, 1.1, 1.0]}}, "log10_reverse_rate_constant_per_second": {"r²SCAN+rVV10": [12.7, 12.8, 12.9, 12.9], "rev-vdW-DF2": [12.7, 12.8, 12.8, 12.9], "optB88-vdW": [12.7, 12.8, 12.9, 12.9], "HSE06-D3(BJ)": [12.7, 12.8, 12.9, 12.9], "ωB97M-V": [12.9, 12.9, 13.0, 13.0], "spread": [0.2, 0.1, 0.2, 0.1]}, "log10_chance_that_a_colliding_molecule_reacts_before_it_leaves": {"r²SCAN+rVV10": [-10.3, -9.2, -8.3, -7.7], "rev-vdW-DF2": [-10.5, -9.3, -8.4, -7.8], "optB88-vdW": [-9.1, -8.2, -7.5, -7.0], "HSE06-D3(BJ)": [-8.7, -7.9, -7.3, -6.8], "ωB97M-V": [-8.9, -8.0, -7.3, -6.9], "spread": [1.8, 1.4, 1.1, 1.0]}, "log10_rate_per_site_per_second_if_it_were_the_only_reaction": {"r²SCAN+rVV10": [-5.9, -4.8, -4.0, -3.4], "rev-vdW-DF2": [-6.1, -4.9, -4.1, -3.5], "optB88-vdW": [-4.7, -3.8, -3.2, -2.7], "HSE06-D3(BJ)": [-4.3, -3.5, -2.9, -2.5], "ωB97M-V": [-4.4, -3.6, -3.0, -2.5], "spread": [1.8, 1.4, 1.2, 1.0]}}, {"equation": "PH₂(tBu) → PH(tBu)* + H*", "note": "By r²SCAN+rVV10 at 150 °C its product mostly falls back, so its rate rests on the assumed further step, and would be higher if that is quicker.", "vibrations": "calculated and estimated", "over_its_transition_state_from_the_bound_molecule": {"log10_prefactor_per_second_at_250_C": 13.4, "log10_rate_constant_per_second": {"r²SCAN+rVV10": [0.9, 3.3, 4.9, 6.1], "rev-vdW-DF2": [1.2, 3.6, 5.1, 6.3], "optB88-vdW": [1.0, 3.3, 5.0, 6.1], "HSE06-D3(BJ)": [0.1, 2.6, 4.4, 5.6], "ωB97M-V": [-2.1, 0.8, 2.9, 4.3], "spread": [3.3, 2.8, 2.2, 2.0]}}, "log10_rate_per_site_per_second_if_it_were_the_only_reaction": {"r²SCAN+rVV10": [-17.1, -16.3, -15.8, -15.4], "rev-vdW-DF2": [-17.6, -16.7, -16.1, -15.7], "optB88-vdW": [-15.9, -15.4, -15.0, -14.7], "HSE06-D3(BJ)": [-15.5, -15.0, -14.7, -14.5], "ωB97M-V": [-15.9, -15.4, -15.0, -14.7], "spread": [2.1, 1.7, 1.4, 1.2]}}, {"equation": "Cl* + PH₂(tBu) → H* + PH(tBu)Cl", "vibrations": "calculated and estimated", "over_its_transition_state_from_the_bound_molecule": {"log10_prefactor_per_second_at_250_C": 13.4, "log10_rate_constant_per_second": {"r²SCAN+rVV10": [-12.3, -7.4, -4.0, -1.6], "rev-vdW-DF2": [-9.6, -5.2, -2.2, 0.0], "optB88-vdW": [-9.5, -5.1, -2.2, 0.0], "HSE06-D3(BJ)": [-13.9, -8.7, -5.1, -2.5], "spread": [4.4, 3.6, 2.9, 2.5]}}, "log10_rate_per_site_per_second_if_it_were_the_only_reaction": {"r²SCAN+rVV10": [-22.9, -18.5, -15.5, -13.3], "rev-vdW-DF2": [-20.6, -16.6, -14.0, -12.0], "optB88-vdW": [-19.1, -15.4, -12.9, -11.1], "HSE06-D3(BJ)": [-23.0, -18.6, -15.6, -13.4], "spread": [3.9, 3.2, 2.7, 2.3]}}]}, "notes_on_the_results": {"doubts": ["The search for poses also met a reacted state at about -0.5 eV in r²SCAN+rVV10, below the bound molecule and every product on the surface that is given. No path to it is given, so the molecule may be held more firmly than these values and rates suggest."]}, "run_times": ["placing of the adsorbate's starts, by geometry alone: 4 s on 4 vCPUs (Intel Xeon).", "relaxations with a learned potential, and not DFT, 2 runs (96 atoms): 1 to 29 s each on one shared H100.", "anneals by molecular dynamics, and relaxations with a learned potential, and not DFT, 6 runs (80 to 96 atoms): 26 to 74 s each on one shared H100.", "search for poses with the learned potential PET-MAD-S 1.6.0 and D3 (96 atoms): 1,053 s on 16 vCPUs (AMD EPYC).", "r²SCAN+rVV10 relaxation, with the learned potential PET-MAD choosing the steps, 19 runs (80 to 96 atoms): 60 to 307 s each on 16 vCPUs (AMD EPYC, Intel Xeon).", "r²SCAN+rVV10 single point, with a search for lower electronic states, 31 runs (80 to 96 atoms): 78 to 361 s each on 16 vCPUs (AMD EPYC, Intel Xeon).", "r²SCAN+rVV10 relaxation of a molecule in the DFT code, with the learned potential PET-MAD choosing the steps, 4 runs (2 to 16 atoms): 13 to 22 s each on 8 vCPUs (AMD EPYC).", "r²SCAN+rVV10 single point of a molecule in the DFT code, with a search for lower electronic states, 4 runs (2 to 16 atoms): 15 to 39 s each on 8 vCPUs (AMD EPYC).", "search for the step's paths with the learned potential PET-MAD and D3(BJ), 5 runs (96 atoms): 2,655 to 7,226 s each on 16 vCPUs (AMD EPYC, Intel Xeon).", "first guesses at the step's saddles with the learned potential PET-MAD and D3(BJ), 5 runs (96 atoms): 227 to 389 s each on 16 vCPUs (AMD EPYC, Intel Xeon).", "searches for saddles and their ends with a learned potential, and not DFT, 15 runs (96 atoms): 21 to 652 s each on one shared H100.", "turning groups about their bonds, with no energies, 5 runs: 2 to 3 s each on 4 vCPUs (AMD EPYC).", "checks of the proposed structures with the learned potential PET-MAD and D3(BJ), 5 runs (96 atoms): 128 to 259 s each on 8 vCPUs (AMD EPYC, Intel Xeon).", "r²SCAN+rVV10 search for saddles and their ends in the DFT code, with the learned potential PET-MAD choosing the steps, 5 runs (96 atoms): 666 to 1,942 s each on 32 vCPUs (AMD EPYC, Intel Xeon).", "rev-vdW-DF2 single point of a molecule in the DFT code, with a search for lower electronic states, 4 runs (2 to 16 atoms): 10 to 27 s each on 8 vCPUs (AMD EPYC, Intel Xeon).", "optB88-vdW single point of a molecule in the DFT code, with a search for lower electronic states, 4 runs (2 to 16 atoms): 10 to 33 s each on 8 vCPUs (AMD EPYC, Intel Xeon).", "HSE06-D3(BJ) single point of a molecule in the DFT code, with a search for lower electronic states, 4 runs (2 to 16 atoms): 10 to 36 s each on 8 vCPUs (AMD EPYC, Intel Xeon).", "ωB97M-V single point of a molecule in the DFT code, with a search for lower electronic states, 3 runs (2 to 16 atoms): 23 to 194 s each on 8 vCPUs (AMD EPYC, Intel Xeon).", "rev-vdW-DF2 single point, with a search for lower electronic states, 3 runs (80 to 96 atoms): 57 to 134 s each on 16 vCPUs (AMD EPYC, Intel Xeon).", "optB88-vdW single point, with a search for lower electronic states, 3 runs (80 to 96 atoms): 64 to 238 s each on 16 vCPUs (AMD EPYC, Intel Xeon).", "HSE06-D3(BJ) single point, with a search for lower electronic states, 3 runs (80 to 96 atoms): 371 to 1,457 s each on 16 vCPUs (AMD EPYC, Intel Xeon).", "ωB97M-V single point, with a search for lower electronic states, 3 runs (80 to 96 atoms): 1,869 to 2,173 s each on 16 vCPUs (AMD EPYC).", "rev-vdW-DF2 single points on 5 structures in the DFT code, with a search for lower electronic states (96 atoms): 508 s on 16 vCPUs (AMD EPYC).", "optB88-vdW single points on 5 structures in the DFT code, with a search for lower electronic states (96 atoms): 511 s on 16 vCPUs (AMD EPYC).", "HSE06-D3(BJ) single points on 5 structures in the DFT code, with a search for lower electronic states (96 atoms): 2,732 s on 16 vCPUs (AMD EPYC).", "ωB97M-V single points on 5 structures in the DFT code, with a search for lower electronic states (96 atoms): 17,901 s on 16 vCPUs (Intel Xeon).", "rev-vdW-DF2 single points on 3 structures in the DFT code, with a search for lower electronic states, 2 runs (96 atoms): 214 to 272 s each on 16 vCPUs (AMD EPYC, Intel Xeon).", "optB88-vdW single points on 3 structures in the DFT code, with a search for lower electronic states, 2 runs (96 atoms): 216 to 283 s each on 16 vCPUs (AMD EPYC).", "HSE06-D3(BJ) single points on 3 structures in the DFT code, with a search for lower electronic states, 2 runs (96 atoms): 1,573 to 6,152 s each on 16 vCPUs (AMD EPYC, Intel Xeon).", "ωB97M-V single points on 3 structures in the DFT code, with a search for lower electronic states, 2 runs (96 atoms): 6,659 to 17,163 s each on 16 vCPUs (AMD EPYC, Intel Xeon).", "rev-vdW-DF2 single points on 4 structures in the DFT code, with a search for lower electronic states, 2 runs (96 atoms): 436 to 460 s each on 16 vCPUs (AMD EPYC, Intel Xeon).", "optB88-vdW single points on 4 structures in the DFT code, with a search for lower electronic states, 2 runs (96 atoms): 310 to 363 s each on 16 vCPUs (AMD EPYC).", "HSE06-D3(BJ) single points on 4 structures in the DFT code, with a search for lower electronic states, 2 runs (96 atoms): 2,310 to 5,747 s each on 16 vCPUs (AMD EPYC, Intel Xeon).", "ωB97M-V single points on 4 structures in the DFT code, with a search for lower electronic states (96 atoms): 20,691 s on 16 vCPUs (Intel Xeon).", "r²SCAN+rVV10 force constants by finite differences in the DFT code, 11 runs (80 to 96 atoms): 157 to 3,060 s each on 16 vCPUs (AMD EPYC, Intel Xeon).", "r²SCAN+rVV10 force constants by finite differences in the DFT code, 2 runs (2 to 16 atoms): 26 to 1,417 s each on 8 vCPUs (AMD EPYC, Intel Xeon)."]}